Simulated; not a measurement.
{"formula": "Mg2Ru5AlP2", "space_group": "P4/mbm", "property": "Mössbauer parameters", "of": {"nucleus": "99Ru"}, "method": {"name": "r²SCAN", "program": "dft", "known_error": "In our tests its isomer shifts missed 11 measured ones by 0.06 mm/s on average, of a range of 1.9."}, "notes": ["The parameters are for atoms at rest. Velocities are for the γ ray of 89.4 keV. The coupling is eQVzz, for the excited level's tabulated quadrupole moment Q of +231 mb (Stone, IAEA, INDC(NDS)-0833, 2021). A site's number counts its element's sites in the structure's order.", "The isomer shift is against Ru metal, from the density at the nucleus by a straight line that is fitted to the measured shifts of 11 sites. Four of those are complex ions, which we calculated in salts of our own choice. We haven't compared this nucleus's calculated couplings with measured ones.", "Where the asymmetry is near 1, the signs and Vzz's axis say little."], "structure": {"cell": {"a": 9.661, "c": 3.049}, "sites": [["Mg", "4g", 0.1725, 0.6725, 0], ["Ru", "2c", 0, 0.5, 0.5], ["Ru", "8j", 0.0723, 0.2061, 0.5], ["Al", "2a", 0, 0, 0], ["P", "4g", 0.3691, 0.8691, 0]], "relaxed_in": "r²SCAN", "starting_structure": "a calculated one from the Alexandria database"}, "values": {"sites": {"Ru1": {"isomer_shift_mm_per_s": -0.48, "quadrupole_coupling_mm_per_s": 0.3, "Vzz_1e21_V_per_m2": 3.89, "asymmetry": 0.44, "Vzz_axis": "along c"}, "Ru2": {"isomer_shift_mm_per_s": -0.48, "quadrupole_coupling_mm_per_s": -0.1, "Vzz_1e21_V_per_m2": -1.24, "asymmetry": 0.88, "Vzz_axis": "at right angles to c"}}, "mean_isomer_shift_mm_per_s": -0.48}, "ground_state": {"method": "r²SCAN", "program": "dft", "energy_above_hull_meV_per_atom": 33, "magnetic_order": "none"}, "notes_on_the_results": {"notes": ["At Ru2, a coarser mesh of k-points changes the quadrupole coupling by 0.02 mm/s.", "By Löwdin's projections, Ru1's d orbitals hold 7.73 electrons, and dxy + dx²−y² − (dxz + dyz)/2 − dz² is +0.21, with z along the axis of Vzz; Ru2's d orbitals hold 7.66 electrons, and dxy + dx²−y² − (dxz + dyz)/2 − dz² is −0.22, with z along the axis of Vzz. These counts move charge from anions to cations, so they compare only between sites with like neighbours, and to about 0.03 electron. A positive imbalance makes Vzz more positive, but uneven p orbitals, which aren't counted, often outweigh it."]}, "run_times": {"this_property": ["r²SCAN single point with electric field gradients, 2 runs (20 atoms): 16 s (324 k-points) and 26 s (650 k-points) on 16 vCPUs (Intel Xeon).", "r²SCAN single point (20 atoms, 324 k-points): 24 s on 16 vCPUs (Intel Xeon).", "Together these used 18 vCPU-minutes."]}}